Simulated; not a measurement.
{"fragment": "Hf(cyclo[C(CH2)CHCHCHCH])", "formula": "HfC6H6", "face": "HfN(100)", "about": "Part of a network of reactions for the thermal atomic layer deposition of HfN on itself. The slab was cut from the crystal at rev-vdW-DF2's lattice (a = 4.529 Å), and is 6.9 Å thick, with its lowest 50% of atoms held and Hf and N outermost. In rev-vdW-DF2 it had the lowest surface energy of 6 endings with the film's own formula, of 6 low-index faces that aren't polar, each in its smallest cell. In rev-vdW-DF2's tests of this slab with Cl, CO and an adatom, a finer k-mesh than the energies' moved an energy of adsorption by up to 0.02 eV (1.1%), a wider cell (where the site was the same) by 0.01 eV (0.6%), and more held layers by 0.07 eV (3.0%), where the percentages are of those energies' mean size. Its low work function can bring the program's warning of density in the vacuum, but 7.5 Å more vacuum moved the energies of NH₃, NH₂ and Br by at most 0.001 eV (0.1% of their binding). Vibrations are taken on a rigid slab, so by the reduced mass the stretch of a bond to one of its N, other than H's, can be a quarter or more too low.", "method": "Plane-wave PAW DFT. rev-vdW-DF2 made the structures and vibrations, from starts that learned potentials proposed, and r²SCAN+rVV10, optB88-vdW and RPBE are single points on those structures. optB88-vdW is close kin to rev-vdW-DF2, so their agreement shows little, and RPBE has no dispersion, so it binds large fragments too weakly. A star marks what is adsorbed. Each fragment is alone in its cell on a clean face, where a film that grows is crowded and rough. Energies are electronic, with no zero-point energy unless they say so. The slab is Hf40N40, with its lowest 40 atoms held, in a cell of 1.03 nm² by 25 Å, with a dipole correction. Its k-mesh is 2×2 shifted for structures and 3×3 for energies, which are extrapolated from a Gaussian smearing of 0.2 eV. Each energy had a search for lower electronic states. rev-vdW-DF2's also tested for a magnet, and the other methods have spin only where it found one. Free molecules and solids were relaxed in rev-vdW-DF2 too, in cells and meshes of their own, and each method has one cutoff for them and the slab. Atoms count as bonded within 1.22 times the sum of their covalent radii plus 0.1 Å, and hollows of different stacking aren't told apart. Wavenumbers are with the slab held still, so by the reduced mass the stretch of a bond to one of its atoms is too low, by up to about half where that atom is much the lighter.", "search": "The learned potential PET-MAD relaxed 112 starts, which were made by docking it at random sites. It then tried 96 changes to the lowest. Another learned potential relaxed 144 more starts. DFT relaxed 2 of the proposed structures.", "known_errors": ["Against 9 binding energies of H, O and small molecules on Ru, Rh and Ir, derived from measurements, the mean absolute error was 0.33 eV (29% of the mean size) in rev-vdW-DF2, 0.49 (43%) in r²SCAN+rVV10, 0.33 (29%) in optB88-vdW and 0.29 (25%) in RPBE. In rev-vdW-DF2, all of them were too strong. RPBE's error is mostly that of NH₃ and two alkanes, which it binds too weakly or not at all. In rev-vdW-DF2, 7 differences between them of over 0.2 eV (0.61 on average) were 25% off, and 100% had the right sign. So rev-vdW-DF2 missed our pass mark (0.2 eV and 25%, with differences under 50% off and 85% right in sign). Trends between faces are barely tested. No measured case had a halogen, a precursor or a large ligand, or was on Mo or a compound.", "In all 26 whole reactions that were checked against tabulated enthalpies (of metal halides, carbonyls and RuO₄), all four methods put the way from the gaseous precursor to the film too far uphill, by a mean 1.6 to 1.9 eV a molecule (47% to 57% of the mean size). Their spread doesn't show this error, and how it's shared among the steps is unknown.", "A random 75 early fragments were searched again, about three times as hard and from another seed. In rev-vdW-DF2 that found a state over 0.1 eV lower (3% of a mean formation energy) in 6 of them, by at most 0.8 eV. The larger ones among them had had about 50 to 65 starts on PET-MAD, where later ones have 112."], "first_starts_that_became_something_else_on_PET-MAD": {"Hf([C]1[CH][CH]2[CH2][CH]2[CH]1)*": 1, "HfH(cyclo[C(CH2)CHCCHCH])*": 1}, "formation_energy_eV": {"reaction": "Hf(solid) + 6 CH4(g) → Hf(cyclo[C(CH2)CHCHCHCH])* + 9 H2(g)", "rev-vdW-DF2": 5.68, "r²SCAN+rVV10": 6.21, "optB88-vdW": 5.51, "RPBE": 7.27, "range": "1.76 eV, 29% of their mean size (0.70 eV without RPBE)", "signs": "agree"}, "in_rev-vdW-DF2": {"bonded": "Hf to 4 Hf and 1 N; C to 1 Hf", "bonds_to_the_slab_Å": {"Hf1–N(s)": [2.14], "Hf1–Hf(s)": [3.08, 3.15, 3.15, 3.19], "C2–Hf(s)": [2.56]}, "own_bonds_Å": {"Hf1–C2": 2.46, "Hf1–C5": 2.26, "C2–C5": 1.47, "Hf1–C6": 2.41, "C5–C6": 1.45, "Hf1–C8": 2.63, "C6–C8": 1.42, "Hf1–C10": 2.63, "C8–C10": 1.41, "Hf1–C12": 2.41, "C5–C12": 1.45, "C10–C12": 1.42}, "bader_charge_e": -0.01, "bader_charges_e": {"Hf1": 1.11, "C2": -0.43, "C5": -0.15, "C6": -0.19, "C8": -0.13, "C10": -0.13, "C12": -0.19}, "work_function_eV": {"clean": 2.87, "with_it": 3.5}, "d_band_centre_of_the_bonded_atoms_when_clean_eV": 1.44, "largest_move_of_a_slab_atom_Å": 0.13, "wavenumbers_cm-1": "32 69 80 92 111 133 223 257 293 363 419 583 639 640 718 727 749 787 833 862 913 919 992 1024 1034 1062 1217 1222 1310 1361 1385 1402 1425 2905 2971 3123 3133 3141 3148", "structure_Å": "Hf1 0.00 0.00 2.08; C2 -1.08 -2.16 2.55; H3 -0.55 -3.12 2.46; H4 -2.17 -2.30 2.46; C5 -0.69 -1.38 3.73; C6 0.71 -1.19 4.05; H7 1.49 -1.94 3.93; C8 0.86 0.12 4.56; H9 1.79 0.57 4.90; C10 -0.40 0.76 4.57; H11 -0.60 1.77 4.91; C12 -1.37 -0.15 4.06; H13 -2.43 0.03 3.95; Hf(s) 1.06 2.11 -0.07; Hf(s) 2.10 -0.99 -0.04; Hf(s) -2.05 1.09 -0.04; Hf(s) -1.02 -2.02 -0.01; N(s) 0.02 0.04 -0.06"}, "run_times": ["a search for a fragment's poses with the learned potential PET-MAD (93 atoms): 577 s on 16 vCPUs (AMD EPYC).", "relaxations with a learned potential, and not DFT (93 atoms): 20 s on one shared H100.", "rev-vdW-DF2 relaxation of a slab, 3 runs (80 to 93 atoms): 41 to 1,005 s each on 16 vCPUs (AMD EPYC, Intel Xeon).", "rev-vdW-DF2 single point on a slab, with a search for lower electronic states, 3 runs (80 to 93 atoms): 50 to 1,294 s each on 16 vCPUs (AMD EPYC, Intel Xeon).", "r²SCAN+rVV10 single point on a slab, with a search for lower electronic states, 2 runs (80 to 93 atoms): 185 to 293 s each on 16 vCPUs (AMD EPYC).", "optB88-vdW single point on a slab, with a search for lower electronic states, 2 runs (80 to 93 atoms): 68 to 105 s each on 16 vCPUs (AMD EPYC, Intel Xeon).", "RPBE single point on a slab, with a search for lower electronic states, 2 runs (80 to 93 atoms): 60 to 77 s each on 16 vCPUs (AMD EPYC).", "rev-vdW-DF2 force constants of an adsorbate by finite differences in the DFT code, 3 runs (93 atoms): 396 to 955 s each on 16 vCPUs (AMD EPYC)."]}